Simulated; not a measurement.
{"formula": "Sc6SiP2S3", "space_group": "C2/m", "property": "optical response and colour of a metal", "method": {"name": "r²SCAN", "program": "dft", "known_error": "In our tests on 21 metals, its reflectance near 633 nm missed the measured one by 4 percentage points in the median, but by 19 to 28 in copper, TiN and AuAl₂, and in an earlier test by 38 in VN."}, "notes": ["The spectrum is that of independent particles, without local fields or spin–orbit coupling. The free electrons' damping isn't calculated, but taken as 0.1 eV. The transitions between bands are smeared by 0.1 eV, and their lifetimes, which would smooth peaks and dips, are left out.", "A reflectance is a flat surface's at normal incidence, and the colour is that of its mirror reflection in daylight. They and ε are means over polarisations. The film is free-standing and has that mean ε, and the sunlight is AM1.5G. The sphere is far smaller than the wavelength, and a value for a range is a mean over photon energy.", "The lowest plasmon is taken as the first energy at which ε₁ rises through zero with an ε₂ under 2, or under 5 if that zero is sharp. The strongest peak of energy loss can lie far higher. Over 8 eV ε₁ often grazes zero, so the plasmon can be many eV wide, and another zero could have counted. Its energy hasn't been tested against measurement."], "values": {"unscreened_plasma_energy_of_free_electrons_eV": 4.33, "least_unscreened_plasma_energy_over_polarisations_eV": 4.13, "polarisation_of_plasmon_and_onset": "none, as they are those of the mean ε", "lowest_plasmon_eV": 18.27, "interband_onset_eV": null, "reflectance_percent": {"450 nm": 33, "550 nm": 36, "633 nm": 36, "650 nm": 36}, "permittivity_at_633_nm": {"ε1": 4.9, "ε2": 9.8}, "interband_ε2": {"0.5 eV": 3.9, "0.75 eV": 3.2, "1 eV": 4.2, "1.25 eV": 5.8, "1.5 eV": 6.8, "2 eV": 9.4, "3 eV": 8.0, "5 eV": 6.7}, "colour_CIELAB": {"L*": 66, "a*": 0, "b*": 3, "C*": 3}, "sunlight_absorbed_by_an_opaque_piece_percent": 58, "daylight_through_a_10_nm_film_percent": 43, "width_of_hyperbolic_range_eV": 0.0, "absorption_of_a_small_sphere_in_water_um2_per_um3": {"400 to 700 nm": 17, "700 to 1350 nm": 12}, "mean_interband_ε2_from_800_to_2500_nm": 4.7}, "structure": {"cell": {"a": 16.373, "b": 3.735, "c": 7.519, "beta": 103.65}, "sites": [["Sc", "4i", 0.1655, 0, 0.0882], ["Sc", "4i", 0.1696, 0, 0.5777], ["Sc", "4i", 0.4989, 0, 0.7512], ["Si", "2a", 0, 0, 0], ["P", "4i", 0.3332, 0, 0.6662], ["S", "2c", 0, 0, 0.5], ["S", "4i", 0.3325, 0, 0.1681]], "relaxed_in": "r²SCAN", "starting_structure": "a calculated one from the Alexandria database"}, "ground_state": {"method": "r²SCAN", "program": "dft", "energy_above_hull_meV_per_atom": 20, "magnetic_order": "none"}, "notes_on_the_results": {"notes": ["The free electrons' plasma energy is 4.33 eV (4.5 along b, 4.4 at 52° from c and 4.1 at 38° from a). The mean ε₁ first rises through zero at 1.18 eV, but with an ε₂ of 6.4 that is too damped to count as a plasmon. The lowest zero that is sharp, or has little loss, is the plasmon at 18.27 eV.", "Up to 8 eV, the mean ε₂ of the transitions between bands has a local peak of 9.4 at 2.0 eV. It is already over 1 at 0.3 eV, the lowest energy that is looked at, so no onset is given. A clear window, in which it stays under 1 just above the plasmon, is looked for only where the plasmon lies under 5 eV.", "At 633 nm, depending on the polarisation, the reflectance runs from 34 to 37%, a contrast of 3 points.", "Between 0.5 and 5 eV, a small sphere of it in water absorbs with its most prominent peak at 1.10 eV, where its cross-section for each volume is 17 μm² per μm³ and ε is −2.2 + 5.5i for the polarisation that absorbs most. By 5 eV that cross-section has risen further, to 47. The sphere's plasmon needs ε₁ near −3.5 and a small ε₂.", "From 6.01 eV to 7.48 eV, ε₁ is negative for one polarisation and positive for another, and that is the widest of several such stretches. But to count as hyperbolic it has to be larger in size than ε₂ in both, and no such range is 0.05 eV wide. Within that stretch it comes nearest at 6.20 eV, where ε is −0.73 + 7.1i along b and 1.5 + 6.5i at 32° from c."]}, "run_times": {"this_property": ["r²SCAN single point with independent-particle optics (12 atoms, 288 k-points, 147 bands, k·p interpolation between the k-points): 52 s on 16 vCPUs (AMD EPYC)."]}}